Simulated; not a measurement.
{"formula": "C8H14O6", "space_group": "P2_1", "property": "electric field gradients and quadrupole couplings", "method": {"name": "r²SCAN+rVV10", "program": "dft", "known_error": "In our tests on 74 crystals, 83 quadrupole couplings of various elements lay typically 10% from the measured ones, and within 25% four times in five, though small ones can be far off."}, "notes": ["The gradients are for atoms at rest. Vzz is the tensor's principal value of largest size. A coupling is the size of eQVzz/h, for the isotope's tabulated quadrupole moment Q (Stone, IAEA, INDC(NDS)-0833, 2021). A site's number counts its element's sites in the structure's order.", "Our tests had no ²H. Where water or a CH₃, NH₃ or NH₄ group turns, a measured coupling is an average, and can be far smaller.", "The remaining notes are on the crystal's structure and ground state.", "In a crystal of molecules, the gap in r²SCAN+rVV10 was typically 35 to 45% narrower than by G₀W₀ in our tests."], "caution": "Some of these results are doubtful; see the notes after them.", "values": {"sites": {"C1": {"Vzz_1e21_V_per_m2": 3.5, "asymmetry": 0.1}, "C2": {"Vzz_1e21_V_per_m2": 3.84, "asymmetry": 0.09}, "C3": {"Vzz_1e21_V_per_m2": 3.8, "asymmetry": 0.22}, "C4": {"Vzz_1e21_V_per_m2": 3.45, "asymmetry": 0.1}, "C5": {"Vzz_1e21_V_per_m2": -4.05, "asymmetry": 0.76}, "C6": {"Vzz_1e21_V_per_m2": -3.65, "asymmetry": 0.85}, "C7": {"Vzz_1e21_V_per_m2": 3.3, "asymmetry": 0.14}, "C8": {"Vzz_1e21_V_per_m2": 0.83, "asymmetry": 0.3}, "H1": {"Vzz_1e21_V_per_m2": 2.53, "asymmetry": 0.03, "isotope": "2H", "quadrupole_coupling_size_MHz": 0.175, "highest_NQR_line_MHz": 0.133}, "H2": {"Vzz_1e21_V_per_m2": 3.75, "asymmetry": 0.14, "isotope": "2H", "quadrupole_coupling_size_MHz": 0.259, "highest_NQR_line_MHz": 0.204}, "H3": {"Vzz_1e21_V_per_m2": 2.63, "asymmetry": 0.06, "isotope": "2H", "quadrupole_coupling_size_MHz": 0.182, "highest_NQR_line_MHz": 0.139}, "H4": {"Vzz_1e21_V_per_m2": 3.29, "asymmetry": 0.2, "isotope": "2H", "quadrupole_coupling_size_MHz": 0.227, "highest_NQR_line_MHz": 0.182}, "H5": {"Vzz_1e21_V_per_m2": 2.57, "asymmetry": 0.05, "isotope": "2H", "quadrupole_coupling_size_MHz": 0.178, "highest_NQR_line_MHz": 0.136}, "H6": {"Vzz_1e21_V_per_m2": 2.72, "asymmetry": 0.06, "isotope": "2H", "quadrupole_coupling_size_MHz": 0.188, "highest_NQR_line_MHz": 0.144}, "H7": {"Vzz_1e21_V_per_m2": 2.54, "asymmetry": 0.04, "isotope": "2H", "quadrupole_coupling_size_MHz": 0.175, "highest_NQR_line_MHz": 0.133}, "H8": {"Vzz_1e21_V_per_m2": 2.5, "asymmetry": 0.07, "isotope": "2H", "quadrupole_coupling_size_MHz": 0.173, "highest_NQR_line_MHz": 0.132}, "H9": {"Vzz_1e21_V_per_m2": 2.59, "asymmetry": 0.03, "isotope": "2H", "quadrupole_coupling_size_MHz": 0.179, "highest_NQR_line_MHz": 0.135}, "H10": {"Vzz_1e21_V_per_m2": 2.89, "asymmetry": 0.02, "isotope": "2H", "quadrupole_coupling_size_MHz": 0.2, "highest_NQR_line_MHz": 0.151}, "H11": {"Vzz_1e21_V_per_m2": 2.79, "asymmetry": 0.02, "isotope": "2H", "quadrupole_coupling_size_MHz": 0.193, "highest_NQR_line_MHz": 0.145}, "H12": {"Vzz_1e21_V_per_m2": 2.88, "asymmetry": 0.02, "isotope": "2H", "quadrupole_coupling_size_MHz": 0.199, "highest_NQR_line_MHz": 0.151}, "H13": {"Vzz_1e21_V_per_m2": 3.13, "asymmetry": 0.19, "isotope": "2H", "quadrupole_coupling_size_MHz": 0.216, "highest_NQR_line_MHz": 0.173}, "H14": {"Vzz_1e21_V_per_m2": 2.65, "asymmetry": 0.07, "isotope": "2H", "quadrupole_coupling_size_MHz": 0.183, "highest_NQR_line_MHz": 0.141}, "O1": {"Vzz_1e21_V_per_m2": 15.7, "asymmetry": 0.96, "Vzz_axis": "at 44° to the line to its nearest atom, an H", "isotope": "17O", "quadrupole_coupling_size_MHz": 9.73, "highest_NQR_line_MHz": 2.59}, "O2": {"Vzz_1e21_V_per_m2": -17.6, "asymmetry": 0.87, "Vzz_axis": "at 89° to its shortest bond (to C)", "isotope": "17O", "quadrupole_coupling_size_MHz": 10.9, "highest_NQR_line_MHz": 2.94}, "O3": {"Vzz_1e21_V_per_m2": -17.6, "asymmetry": 0.97, "isotope": "17O", "quadrupole_coupling_size_MHz": 10.9, "highest_NQR_line_MHz": 2.89}, "O4": {"Vzz_1e21_V_per_m2": -16.4, "asymmetry": 0.9, "Vzz_axis": "at 88° to the line to its nearest atom, an H", "isotope": "17O", "quadrupole_coupling_size_MHz": 10.1, "highest_NQR_line_MHz": 2.72}, "O5": {"Vzz_1e21_V_per_m2": -17.9, "asymmetry": 0.93, "Vzz_axis": "at 90° to its shortest bond (to C)", "isotope": "17O", "quadrupole_coupling_size_MHz": 11.1, "highest_NQR_line_MHz": 2.97}, "O6": {"Vzz_1e21_V_per_m2": -16.3, "asymmetry": 0.96, "Vzz_axis": "at 89° to the line to its nearest atom, an H", "isotope": "17O", "quadrupole_coupling_size_MHz": 10.1, "highest_NQR_line_MHz": 2.69}}}, "structure": {"cell": {"a": 4.77, "b": 6.694, "c": 13.548, "beta": 94.65}, "sites": [["C", "2a", 0.0388, 0, 0.293], ["C", "2a", 0.0618, 0.6841, 0.765], ["C", "2a", 0.0818, 0.0536, 0.4016], ["C", "2a", 0.0932, 0.6378, 0.8744], ["C", "2a", 0.1817, 0.3836, 0.3568], ["C", "2a", 0.1843, 0.2817, 0.8244], ["C", "2a", 0.2846, 0.4565, 0.8921], ["C", "2a", 0.3963, 0.5464, 0.3701], ["H", "2a", 0.0222, 0.9271, 0.6172], ["H", "2a", 0.0968, 0.5766, 0.167], ["H", "2a", 0.114, 0.1008, 0.101], ["H", "2a", 0.046, 0.8493, 0.9684], ["H", "2a", 0.1189, 0.5989, 0.5705], ["H", "2a", 0.1715, 0.9298, 0.4461], ["H", "2a", 0.2429, 0.9548, 0.2681], ["H", "2a", 0.267, 0.7312, 0.7409], ["H", "2a", 0.3421, 0.1627, 0.8284], ["H", "2a", 0.3198, 0.6794, 0.3308], ["H", "2a", 0.443, 0.5821, 0.4481], ["H", "2a", 0.4108, 1.0001, 0.6612], ["H", "2a", 0.4744, 0.3535, 0.0179], ["H", "2a", 0.497, 0.4962, 0.8737], ["O", "2a", 0.0718, 0.7148, 0.1458], ["O", "2a", 0.1392, 0.341, 0.2533], ["O", "2a", 0.1615, 0.3443, 0.7227], ["O", "2a", 0.1983, 0.8072, 0.9283], ["O", "2a", 0.2804, 0.2138, 0.4106], ["O", "2a", 0.2866, 0.4011, 0.9926]], "relaxed_in": "r²SCAN+rVV10", "starting_structure": "a measured one from the Crystallography Open Database"}, "ground_state": {"method": "r²SCAN+rVV10", "program": "dft", "energy_above_hull_meV_per_atom": 216, "magnetic_order": "none"}, "notes_on_the_results": {"notes": ["By Löwdin's projections, O2's p orbital along the axis of Vzz holds 1.87 electrons, and the two across it 1.43 each on average; O3's p orbital along the axis of Vzz holds 1.87 electrons, and the two across it 1.44 each on average; O5's p orbital along the axis of Vzz holds 1.87 electrons, and the two across it 1.43 each on average. These counts move charge from anions to cations, so they compare only between sites with like neighbours, and to about 0.03 electron. In our tests such counts followed large changes of a gradient, but not always those of about 10%.", "Where the asymmetry is near 1, Vzz's sign and axis say little.", "The remaining notes are on the crystal's structure and ground state.", "Its volume ends 6% smaller than in the measured structure from which it began. The calculation leaves out thermal and zero-point expansion."]}, "run_times": {"this_property": ["r²SCAN+rVV10 single point with electric field gradients (56 atoms, 96 k-points): 30 s on 16 vCPUs (AMD EPYC).", "r²SCAN+rVV10 single point (56 atoms, 96 k-points): 46 s on 16 vCPUs (AMD EPYC).", "Together these used 20 vCPU-minutes."]}}